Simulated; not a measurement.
{"formula": "Ba2RuF8", "space_group": "C2/m", "property": "relaxed structure and formation energy", "method": {"name": "r²SCAN", "program": "dft", "known_error": "On oxides and halides in our tests, it missed measured formation enthalpies by 0.07 eV per atom and volumes by 1% on average. Its competing phases and elements may have used one too. Put on one zero, their energies agreed within 0.13 meV per atom in nine of ten, but about one magnetic run in fifty ended in another state."}, "notes": ["A learned potential took the relaxation's first steps, and DFT finished it. No distortion of lower symmetry was looked for, except any that an order of spins or orbitals brings, so the crystal may be unstable against one.", "The hull is built from a list of measured and predicted phases of these elements, in the same method. Most of those were relaxed by a learned potential and then loosely by DFT, which in a few left the potential's cell as it was.", "In our tests the cohesive energies of 22 transition metals missed by 0.4 eV per atom on average, and a compound carries its elements' errors in proportion.", "A label such as F1 counts that element's sites, in the structure's order.", "The formation energy is relative to bcc Ba, hcp Ru and F₂ molecules.", "Our list of phases has no other structure of this formula, so none was compared.", "Its gap is called direct or indirect in the zone of the magnetic cell, which is twice as large as the crystal's primitive cell and folds its bands.", "The calculation leaves out spin–orbit coupling, which is strong on Ru, and can change or remove the moments, and with them the order and any gap.", "r²SCAN can choose the wrong magnetic order, or give one to a crystal that really has none."], "caution": "Some of these results are doubtful; see the notes after them.", "values": {"formation_energy_eV_per_atom": -3.226, "energy_above_hull_meV_per_atom": 36, "cohesive_energy_eV_per_atom": 4.81, "band_gap_eV": 0.97, "gap_is_direct": true, "least_direct_gap_eV": 0.97, "density_g_per_cm3": 4.43, "volume_Å3_per_atom": 18.0, "magnetic_order": "antiferromagnetic", "kind_of_order_is_decided_in_this_method": false, "net_moment_μB_per_formula_unit": 0.0, "dimensions_of_bonding": 3, "is_polar": false, "nearest_neighbours_Å": {"Ru–F": 1.87, "Ba–F": 2.56}, "neighbours": {"Ba": "8 F at 2.56 to 2.80 Å [BaF₈ triangular dodecahedron]", "Ru": "6 F (2 at 1.87 and 4 at 1.96 Å) [RuF₆ octahedron, angles 87 to 93°]", "F1": "1 Ru at 1.87 Å and 1 Ba at 2.73 Å", "F2": "3 Ba (1 at 2.56, 1 at 2.57 and 1 at 2.59 Å)", "F3": "1 Ru at 1.96 Å and 2 Ba at 2.71 and 2.80 Å"}, "shortest_distances_of_other_pairs_Å": {"Ba–Ru": 3.88}, "lowest_mixture_of_other_formulas": [{"formula": "BaRuF6", "space_group": "R-3", "share_of_atoms": 0.727, "formation_energy_eV_per_atom": -2.916, "structure_is_from": "our own calculations"}, {"formula": "BaF2", "space_group": "Fm-3m", "share_of_atoms": 0.273, "formation_energy_eV_per_atom": -4.183, "structure_is_from": "the Materials Project"}], "energy_above_that_mixture_meV_per_atom": 36}, "structure": {"cell": {"a": 10.683, "b": 7.989, "c": 4.94, "beta": 110.08}, "sites": [["Ba", "4i", 0.3356, 0, 0.6385], ["Ru", "2a", 0, 0, 0], ["F", "4i", 0.1071, 0, 0.7702], ["F", "4i", 0.4097, 0, 0.1922], ["F", "8j", 0.1191, 0.1691, 0.2455]], "relaxed_in": "r²SCAN", "before_relaxation": {"source": "a calculated one from the Alexandria database", "space_group": "C2/m", "cell": {"a": 10.842, "b": 8.102, "c": 5.014, "beta": 110.28}, "sites": [["Ba", "4i", 0.3365, 0, 0.6392], ["Ru", "2a", 0, 0, 0], ["F", "4i", 0.1086, 0, 0.7746], ["F", "4i", 0.4096, 0, 0.1928], ["F", "8j", 0.1192, 0.1689, 0.2488]]}}, "notes_on_the_results": {"notes": ["The lowest orders that were compared lie within 1 meV per magnetic atom of each other, so in this method the crystal would order only below about 10 K, if at all, unless other pairs of spins couple more strongly.", "In a separate calculation of its elastic constants at 0 K, a strain lowered the structure's energy, so it came out mechanically unstable. These values are for it undistorted.", "The relaxed crystal is itself among the listed phases, one from Alexandria.", "The magnetic order is undecided, since the lowest states are too close to rank with confidence.", "The gap depends on the order: in r²SCAN and on the same k-points, another state, with a net moment of 2.0 μB per formula unit, has a gap that is 0.07 eV narrower.", "Without a U, the gap in r²SCAN of a compound with moments on an open d shell can be several times too narrow."]}, "run_times": {"relaxation_and_ground_state": ["The learned potential PET-MAD, first guess at the structure, which DFT may not use (11 atoms): 11 s on 4 vCPUs (Intel Xeon).", "r²SCAN single point, 6 runs (11 atoms): from 10 s (96 k-points, light settings) to 16 s (96 k-points, spin-polarised, light settings) on 4 vCPUs (AMD EPYC), summing to 86 s.", "r²SCAN single point, 8 runs (spin-polarised): from 8 s (22 atoms, 48 k-points, light settings) to 30 s (22 atoms, 128 k-points) on 16 vCPUs (AMD EPYC), summing to 1.9 min.", "r²SCAN relaxation (11 atoms, 96 k-points, spin-polarised, 6 steps): 13 s on 16 vCPUs (AMD EPYC).", "r²SCAN single point with band energies, 2 runs (22 atoms, 128 k-points, spin-polarised): 29 s (bands at 27 k-points) and 49 s (bands at 108 k-points) on 16 vCPUs (AMD EPYC).", "Together these used 61 vCPU-minutes."]}}